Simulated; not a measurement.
{"formula": "Sr2Co(SeO3)3", "space_group": "P-1", "property": "electric field gradients and quadrupole couplings", "method": {"name": "r²SCAN+U (U = 2.3 eV on Co)", "program": "dft", "known_error": "In our tests on 74 crystals, none a known magnet or with a U, 83 quadrupole couplings lay typically 10% from the measured ones, but small ones can be far off, and in four salts with nearly degenerate d orbitals Fe's Mössbauer splittings were mostly 1.6 to 3 times too large."}, "notes": ["The gradients are for atoms at rest. Vzz is the tensor's principal value of largest size. A coupling is the size of eQVzz/h, for the isotope's tabulated quadrupole moment Q (Stone, IAEA, INDC(NDS)-0833, 2021). A site's number counts its element's sites in the structure's order.", "The gradients are those of the magnetic state, whose order, uneven filling of the orbitals or slight distortion can give a site a gradient or an asymmetry that the structure's symmetry forbids. Where it makes a site's atoms differ, the largest is given. An NQR line leaves out the hyperfine field of that order, which would split it.", "The remaining notes are on the crystal's structure and ground state.", "In our tests on oxides, the gap in r²SCAN with a U missed measured ones by 0.5 eV on average, and was about as often too wide as too narrow.", "r²SCAN+U can choose the wrong magnetic order, or give one to a crystal that really has none."], "caution": "The crystal's structure or ground state is in some doubt; see the notes after the results.", "values": {"sites": {"Sr1": {"Vzz_1e21_V_per_m2": -4.73, "asymmetry": 0.38, "isotope": "87Sr", "quadrupole_coupling_size_MHz": 34.9, "highest_NQR_line_MHz": 5.75}, "Sr2": {"Vzz_1e21_V_per_m2": -4.19, "asymmetry": 0.21, "isotope": "87Sr", "quadrupole_coupling_size_MHz": 30.9, "highest_NQR_line_MHz": 5.13}, "Co": {"Vzz_1e21_V_per_m2": 8.54, "asymmetry": 0.69, "Vzz_axis": "at 50° to its shortest bond (to O)", "isotope": "59Co", "quadrupole_coupling_size_MHz": 86.8, "highest_NQR_line_MHz": 17.6}, "Se1": {"Vzz_1e21_V_per_m2": -35.6, "asymmetry": 0.05}, "Se2": {"Vzz_1e21_V_per_m2": -35.0, "asymmetry": 0.07}, "Se3": {"Vzz_1e21_V_per_m2": -35.2, "asymmetry": 0.08}, "O1": {"Vzz_1e21_V_per_m2": 13.5, "asymmetry": 0.13, "isotope": "17O", "quadrupole_coupling_size_MHz": 8.38, "highest_NQR_line_MHz": 2.5}, "O2": {"Vzz_1e21_V_per_m2": 13.9, "asymmetry": 0.08, "isotope": "17O", "quadrupole_coupling_size_MHz": 8.61, "highest_NQR_line_MHz": 2.58}, "O3": {"Vzz_1e21_V_per_m2": 13.2, "asymmetry": 0.28, "isotope": "17O", "quadrupole_coupling_size_MHz": 8.15, "highest_NQR_line_MHz": 2.41}, "O4": {"Vzz_1e21_V_per_m2": 13.0, "asymmetry": 0.14, "isotope": "17O", "quadrupole_coupling_size_MHz": 8.04, "highest_NQR_line_MHz": 2.4}, "O5": {"Vzz_1e21_V_per_m2": 13.6, "asymmetry": 0.13, "isotope": "17O", "quadrupole_coupling_size_MHz": 8.43, "highest_NQR_line_MHz": 2.52}, "O6": {"Vzz_1e21_V_per_m2": 13.8, "asymmetry": 0.24, "isotope": "17O", "quadrupole_coupling_size_MHz": 8.56, "highest_NQR_line_MHz": 2.54}, "O7": {"Vzz_1e21_V_per_m2": 13.6, "asymmetry": 0.28, "isotope": "17O", "quadrupole_coupling_size_MHz": 8.43, "highest_NQR_line_MHz": 2.49}, "O8": {"Vzz_1e21_V_per_m2": 13.8, "asymmetry": 0.02, "isotope": "17O", "quadrupole_coupling_size_MHz": 8.51, "highest_NQR_line_MHz": 2.55}, "O9": {"Vzz_1e21_V_per_m2": 14.0, "asymmetry": 0.19, "isotope": "17O", "quadrupole_coupling_size_MHz": 8.69, "highest_NQR_line_MHz": 2.59}}}, "structure": {"cell": {"a": 7.343, "b": 7.659, "c": 8.749, "alpha": 103.37, "beta": 105.59, "gamma": 95.42}, "sites": [["Sr", "2i", 0.1262, 0.4845, 0.3053], ["Sr", "2i", 0.2539, 0.9106, 0.1102], ["Co", "2i", 0.4037, 0.6637, 0.745], ["Se", "2i", 0.134, 0.9162, 0.7048], ["Se", "2i", 0.2652, 0.3642, 0.9135], ["Se", "2i", 0.4027, 0.2102, 0.5427], ["O", "2i", 0.013, 0.1258, 0.1825], ["O", "2i", 0.0254, 0.2965, 0.8551], ["O", "2i", 0.1318, 0.6989, 0.5954], ["O", "2i", 0.2693, 0.5896, 0.9106], ["O", "2i", 0.3272, 0.3676, 0.116], ["O", "2i", 0.3356, 0.4204, 0.568], ["O", "2i", 0.3517, 0.9456, 0.8504], ["O", "2i", 0.3736, 0.7506, 0.3279], ["O", "2i", 0.4393, 0.1799, 0.3556]], "relaxed_in": "r²SCAN+U (U = 2.3 eV on Co)", "starting_structure": "a calculated one from the Materials Project"}, "ground_state": {"method": "r²SCAN+U", "program": "dft", "energy_above_hull_meV_per_atom": 0, "magnetic_order": "antiferromagnetic"}, "notes_on_the_results": {"notes": ["By Löwdin's projections, Co's d orbitals hold 7.21 electrons, and dxy + dx²−y² − (dxz + dyz)/2 − dz² is +0.34, with z along the axis of Vzz. These counts move charge from anions to cations, so they compare only between sites with like neighbours, and to about 0.03 electron. A positive imbalance makes Vzz more positive, but uneven p orbitals, which aren't counted, often outweigh it.", "The remaining notes are on the crystal's structure and ground state.", "The electrons with a U may settle in several states, and this is the lowest that a search found in this cell."]}, "run_times": {"this_property": ["r²SCAN+U single point with electric field gradients (60 atoms, 60 k-points, spin-polarised): 7.5 min on 16 vCPUs (AMD EPYC).", "r²SCAN+U single point (60 atoms, 60 k-points, spin-polarised): 9.0 min on 16 vCPUs (AMD EPYC).", "Together these used 4.4 vCPU-hours."]}}